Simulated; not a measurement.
{"formula": "InAsSe3", "space_group": "Cmc2_1", "property": "point defect", "of": {"defect": "In on As's site"}, "method": {"name": "HSE06 supercell at one k-point, with the atoms held where r²SCAN+rVV10 left them after a search in PBEsol, and corrected for its size", "program": "VASP 6.6.1, with our DFT code for the band gap and the permittivities, and pydefect 0.10.1 for the correction"}, "notes": ["Charges from 0 to −2 were calculated, in a supercell of 50 atoms whose images lie 10.1 Å apart. There, at one mean-value k-point, away from Γ, VASP relaxed nine defect structures with PBEsol, and then, with r²SCAN+rVV10, the best at each charge that the defect held. A relaxation stops, often at its first step in the second functional, once it is predicted to gain under 4 meV more in the first or 8 meV in the second, and that gain is counted. One that runs out of steps may have up to 50 meV left. The size correction (after Kumagai and Oba) uses a static permittivity of 11 to 65 by axis.", "Only the nearest neighbours are listed, so longer bonds may be left out."], "caution": "The crystal's structure or ground state is in some doubt; see the notes after the results.", "structure": {"cell": {"a": 3.855, "b": 19.414, "c": 6.598}, "sites": [["In", "4a", 0, 0.162, 0], ["As", "4a", 0, 0.3522, 0.0001], ["Se", "4a", 0, 0.0791, 0.3424], ["Se", "4a", 0, 0.2502, 0.6535], ["Se", "4a", 0, 0.4164, 0.3236]], "relaxed_in": "r²SCAN+rVV10", "starting_structure": "a calculated one from the Alexandria database"}, "values": {"host_band_gap_eV": 1.22, "stable_charges": [0], "further_charges_may_be_stable": true, "transition_levels": []}, "ground_state": {"method": "r²SCAN+rVV10", "program": "our DFT code", "energy_above_hull_meV_per_atom": 4, "magnetic_order": "none"}, "notes_on_the_results": {"notes": ["VASP then ran HSE06 on three of the defect's structures and on the perfect cell, with the atoms held. Those are the states that were stable in r²SCAN or might become so, and the hybrid hasn't tested any other charge. The valence-band top is the perfect cell's highest level, moved by r²SCAN's step from its k-point to the true top, and the gap of 1.2 eV is HSE06's by our DFT code.", "The defect is neutral at every Fermi level, with no level found in the gap. No positive state was found to be stable in the gap. No negative state was found to be stable in the gap (though the crossing (0/−1) lies only 0.19 eV inside the conduction band).", "Counting from the valence-band top, the study from r²SCAN+rVV10's energies, in the same gap, has no level in the gap.", "At a charge of 0, it has 6 Se at 2.61 to 3.00 Å, where As had 5 Se at 2.47 to 2.95 Å.", "No run was made at a positive charge, since the search stops where PBEsol shows no level of the defect's own for more holes, so such a state isn't ruled out.", "The remaining notes are on the crystal's structure and ground state.", "The crystal's relaxation moved far from the starting structure.", "At its size, the gap in r²SCAN+rVV10 is typically 20 to 40% too narrow, by our tests, and can be under half the real one."], "on_the_method": {"known_error": "This sort of defect wasn't checked systematically, but donors' levels deeper than 0.1 eV were 0.3 eV from measured ones on average, and anion vacancies' 0.5 eV."}}, "run_times": {"this_property": ["Our DFT code, r²SCAN single point, 2 runs (10 atoms): 11 s (36 k-points) and 25 s (144 k-points) on 4 vCPUs (AMD EPYC).", "Our DFT code, r²SCAN single point with band energies, 3 runs (10 atoms, 36 k-points): from 12 s (bands at 35 k-points) to 18 s (bands at 66 k-points) on 4 vCPUs (AMD EPYC), summing to 42 s.", "Our DFT code, HSE06 single point with band energies (10 atoms, 80 k-points, bands at 6 k-points): 5.1 min on 16 vCPUs (Intel Xeon).", "Our DFT code, r²SCAN single point with band energies (10 atoms, 135 k-points, bands at 4 k-points): 14 s on 4 vCPUs (Intel Xeon).", "Our DFT code, r²SCAN DFPT Γ-point phonons, permittivity and Born charges with their ground state (10 atoms, 135 k-points, 600-point k-mesh for the density and further k-points of its own for the field's response): 2.2 min on 16 vCPUs (Intel Xeon).", "pydefect, finite-size charge corrections, 10 runs: 2 to 3 s each on 4 vCPUs, summing to 23 s.", "Its runs, timed or not, include those on the perfect crystal, and the semilocal search for the defect's structures."]}}